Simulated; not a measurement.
{"formula": "Ca3Ir8B6", "space_group": "Fmmm", "property": "electric field gradients and quadrupole couplings", "method": {"name": "r²SCAN", "program": "dft", "known_error": "These runs use's own PAW data, which differ from the ground state's."}, "notes": ["The gradients are for atoms at rest. Vzz is the tensor's principal value of largest size. A coupling is the size of eQVzz/h, for the isotope's tabulated quadrupole moment Q (Stone, IAEA, INDC(NDS)-0833, 2021). A site's number counts its element's sites in the structure's order.", "Spin–orbit coupling is left out, which can move the gradients at and beside Ir. In our tests it moved some heavy elements' by next to nothing, and Bi's in Bi₂Se₃ by over half."], "caution": "Some of these results are doubtful; see the notes after them.", "structure": {"cell": {"a": 5.536, "b": 9.766, "c": 17.113}, "sites": [["Ca", "4a", 0, 0, 0], ["Ca", "8i", 0, 0, 0.1791], ["Ir", "8f", 0.25, 0.25, 0.25], ["Ir", "8i", 0, 0, 0.4139], ["Ir", "16j", 0.25, 0.25, 0.0848], ["B", "8h", 0, 0.3318, 0], ["B", "16m", 0, 0.1572, 0.3275]], "relaxed_in": "r²SCAN", "starting_structure": "a guess, made by putting other elements into another crystal's structure, and relaxing or resizing it with learned potentials"}, "values": {"sites": {"Ca1": {"Vzz_1e21_V_per_m2": 4.24, "asymmetry": 0.17, "isotope": "43Ca", "quadrupole_coupling_size_MHz": 4.18, "highest_NQR_line_MHz": 0.893}, "Ca2": {"Vzz_1e21_V_per_m2": -2.9, "asymmetry": 0.95, "isotope": "43Ca", "quadrupole_coupling_size_MHz": 2.86, "highest_NQR_line_MHz": 0.554}, "Ir1": {"Vzz_1e21_V_per_m2": 28.8, "asymmetry": 0.04, "Vzz_axis": "along b", "isotope": "191Ir", "quadrupole_coupling_size_MHz": 569, "highest_NQR_line_MHz": 285}, "Ir2": {"Vzz_1e21_V_per_m2": 17.4, "asymmetry": 0.8, "Vzz_axis": "along a", "isotope": "191Ir", "quadrupole_coupling_size_MHz": 342, "highest_NQR_line_MHz": 189}, "Ir3": {"Vzz_1e21_V_per_m2": 12.6, "asymmetry": 0.19, "Vzz_axis": "at 84° to its shortest bond (to B)", "isotope": "191Ir", "quadrupole_coupling_size_MHz": 248, "highest_NQR_line_MHz": 125}, "B1": {"Vzz_1e21_V_per_m2": 0.21, "asymmetry": 0.86, "isotope": "11B", "quadrupole_coupling_size_MHz": 0.208, "highest_NQR_line_MHz": 0.116}, "B2": {"Vzz_1e21_V_per_m2": 0.93, "asymmetry": 0.83, "isotope": "11B", "quadrupole_coupling_size_MHz": 0.913, "highest_NQR_line_MHz": 0.505}}}, "ground_state": {"method": "r²SCAN", "program": "dft", "energy_above_hull_meV_per_atom": 0, "magnetic_order": "none"}, "notes_on_the_results": {"notes": ["By Löwdin's projections in the DFT code, Ir1's d orbitals hold 7.85 electrons, and dxy + dx²−y² − (dxz + dyz)/2 − dz² is −0.38, with z along the axis of Vzz; Ir2's d orbitals hold 7.89 electrons, and dxy + dx²−y² − (dxz + dyz)/2 − dz² is −0.41, with z along the axis of Vzz; Ir3's d orbitals hold 7.90 electrons, and dxy + dx²−y² − (dxz + dyz)/2 − dz² is −0.43, with z along the axis of Vzz. These counts move charge from anions to cations, so they compare only between sites with like neighbours, and to about 0.03 electron. A positive imbalance makes Vzz more positive, but uneven p orbitals, which aren't counted, often outweigh it.", "The gradient at Ir1, Ir2 and Ir3 is less sure than the known error says.", "At Ca1, Ca2, B1 and B2, a coarser mesh of k-points may change the gradient by up to a quarter, or by 0.04 × 10²¹ V/m² where it is small.", "Where the asymmetry is near 1, Vzz's sign and axis say little."]}, "run_times": {"this_property": ["r²SCAN single point with electric field gradients (17 atoms, 960 k-points): 77 s on 4 vCPUs (Intel Xeon).", "r²SCAN single point with electric field gradients on a coarser k-mesh as a check (17 atoms, 375 k-points): 74 s on 4 vCPUs (Intel Xeon).", "r²SCAN single point (17 atoms, 375 k-points): 14 s on 16 vCPUs (AMD EPYC).", "Together these used 14 vCPU-minutes."]}}